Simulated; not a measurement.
{"formula": "C10H12N6O", "space_group": "C2/c", "property": "band gap", "method": {"name": "HSE06, without phonons or spin–orbit coupling, but for the values that name the coupling", "program": "dft", "known_error": ""}, "notes": ["HSE06's band edges were sought on its k-mesh, at points where the ground state's bands lie at or near their edges, and where its own levels pointed to a narrower gap. So a place that symmetry doesn't fix is usually taken from those bands, and is only rough.", "Coordinates of k are in the reciprocal axes of the conventional cell."], "values": {"band_gap_eV": 2.58, "gap_type": "direct", "valence_top_at": "near k = (0.74, 0, 0.01)", "conduction_bottom_at": "near k = (0.74, 0, 0.01)", "least_direct_gap_eV": 2.58, "band_gap_with_spin_orbit_eV": 2.58}, "structure": {"cell": {"a": 11.384, "b": 16.433, "c": 6.204, "beta": 93.16}, "sites": [["C", "8f", 0.059, 0.1297, 0.0913], ["C", "8f", 0.0896, 0.2344, 0.3678], ["C", "8f", 0.1066, 0.4702, 0.7887], ["C", "8f", 0.1219, 0.3864, 0.8169], ["C", "8f", 0.2046, 0.478, 0.3113], ["H", "8f", 0.0083, 0.0945, 0.4988], ["H", "8f", 0.0441, 0.2724, 0.4797], ["H", "8f", 0.1059, 0.1688, 0.9838], ["H", "8f", 0.1198, 0.0895, 0.1808], ["H", "8f", 0.1326, 0.2716, 0.2505], ["H", "8f", 0.1525, 0.1949, 0.455], ["O", "4e", 0, 0.4145, 0.25], ["N", "4e", 0, 0.182, 0.25], ["N", "4e", 0, 0.4915, 0.25], ["N", "8f", 0.1428, 0.3179, 0.8448], ["N", "8f", 0.2114, 0.0619, 0.6682]], "relaxed_in": "r²SCAN+rVV10", "starting_structure": "a measured one from the Crystallography Open Database"}, "ground_state": {"method": "r²SCAN+rVV10", "program": "dft", "energy_above_hull_meV_per_atom": 379, "band_gap_eV": 1.94, "magnetic_order": "none"}, "notes_on_the_results": {"notes": ["The valence bands are as high at the zone-boundary point k = (0, 1, 0), to within 0.01 eV.", "The conduction bands are as low at the zone-boundary point k = (0.5, 0.5, 0), to within 0.01 eV.", "Spin–orbit coupling doesn't change the gap in r²SCAN on this structure, and so is taken not to change HSE06's."]}, "run_times": {"this_property": ["HSE06 single point with band energies (58 atoms, 16 k-points, bands at 1 k-point): 20 s on 32 vCPUs (AMD EPYC).", "r²SCAN single point, 2 runs (58 atoms): 7 s (16 k-points) and 16 s (72 k-points) on 16 vCPUs (AMD EPYC).", "r²SCAN single point with band energies, 2 runs (58 atoms, 16 k-points): 12 s (bands at 25 k-points) and 18 s (bands at 49 k-points) on 16 vCPUs (AMD EPYC).", "r²SCAN+SOC single point with band energies (58 atoms, 16 k-points, with a search for the band edges over many further k-points): 21 s on 16 vCPUs (AMD EPYC).", "Together these used 30 vCPU-minutes.", "Of these, the runs added for a study of the band edges with spin–orbit coupling (methods run: r²SCAN, r²SCAN+SOC) used 20 vCPU-minutes.", "A calculation may also rest on runs that weren't added for it."]}}